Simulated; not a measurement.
{"formula": "NiCu3", "space_group": "P2/m", "property": "orbital make-up of the electronic states", "method": {"name": "r²SCAN, with Löwdin's projections of the states", "program": "our DFT code", "known_error": "In our tests on 61 crystals, our DFT code and VASP agreed within 0.05 eV on a centre and 1 point on a share nine times in ten, but another choice of orbitals often changes a share by 10 to 60% of itself, and typically moves a centre by 0.1 eV, or by 0.3 for an early metal's d and 0.7 for a metal's p."}, "notes": ["Our DFT code projects the states on free atoms' orbitals, made orthogonal by Löwdin's method, and our own script averages over energy, so counts and shares are approximate.", "A shell's centre is the mean energy of the middle 80% of its filled states, over all its element's atoms, and its marks are the means around their 10% and 90% points. Its count includes its share of the bonds, so a formally empty shell has one too.", "Energies are from the Fermi level, and states are counted down to −12 eV. A shell may have gaps between its marks, so its centre is a mean and needn't be a level. Weight in a distant band can pull a mark far out, and the centre too.", "Densities of states are of both spins, and are converged to about 5%, except beside narrow peaks and in dips. Those at the Fermi level are averaged over about 0.1 eV, so beside a steep edge they take in its tail.", "The rest of the states lies in shells that aren't named, such as most elements' outer s, or in no orbital, as between the atoms. Most metals' empty p shells aren't projected on, so their neighbours' counts and shares take in part of that weight."], "structure": {"cell": {"a": 2.441, "b": 4.059, "c": 4.548, "beta": 97.2}, "sites": [["Ni", "1a", 0, 0, 0], ["Cu", "1g", 0.5, 0, 0.5], ["Cu", "2n", 0.2536, 0.5, 0.7525]], "relaxed_in": "r²SCAN", "starting_structure": "a calculated one from the Alexandria database"}, "values": {"filled_shells": {"Ni 3d": {"electrons_per_atom": 9.0, "centre_eV": -1.42, "lower_mark_eV": -3.7, "upper_mark_eV": -0.4}, "Cu 3d": {"electrons_per_atom": 9.8, "centre_eV": -3.0, "lower_mark_eV": -4.5, "upper_mark_eV": -1.6}}, "states_at_the_fermi_level_per_eV_per_atom": 0.47, "mean_states_per_eV_per_atom_in_ranges_from_the_fermi_level": {"−1.5 to 0 eV": 1.45, "−0.3 to 0 eV": 0.56, "0 to 0.3 eV": 0.43, "0 to 1.5 eV": 0.33}, "shares_at_the_fermi_level_percent": {"Ni 3d": 49, "Cu 3d": 18, "the rest": 32}, "states_at_the_fermi_level_per_eV_per_atom_of_its_element": {"Ni 3d": 0.92, "Cu 3d": 0.12}}, "ground_state": {"method": "r²SCAN", "program": "our DFT code", "energy_above_hull_meV_per_atom": 68, "magnetic_order": "none"}, "notes_on_the_results": {"notes": ["Within 1.5 eV of the Fermi level the density of states, per eV and atom and averaged over about 0.1 eV, is highest (2.09) at −0.80 eV. Within 1.5 eV of the Fermi level it is lowest (0.27) at +1.15 eV.", "The remaining notes are on the crystal's structure and ground state.", "Another structure of this formula, one built by analogy with a form of PdCu₃, in space group P4/mmm, lies 43 meV per atom below the crystal."]}, "run_times": {"this_property": ["Our DFT code, r²SCAN single point with density of states (4 atoms, 1,080 k-points, 6,480-point k-mesh for the density of states): 20 s on 16 vCPUs (AMD EPYC)."]}}